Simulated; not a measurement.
{"formula": "C10H22Br2N4O2", "space_group": "P-1", "property": "band gap", "method": {"name": "HSE06, without phonons or spin–orbit coupling, but for the values that name the coupling", "program": "dft", "known_error": "In our tests on crystals of molecules or rare-gas atoms, HSE06's gap was 2 to 4.6 eV narrower than our G₀W₀'s and 3.8 narrower than one measured band gap, though 0.3 above one edge of absorption."}, "notes": ["HSE06's band edges were sought on its k-mesh, at points where the ground state's bands lie at or near their edges, and where its own levels pointed to a narrower gap. So a place that symmetry doesn't fix is usually taken from those bands, and is only rough.", "Coordinates of k are in the reciprocal axes of the conventional cell."], "structure": {"cell": {"a": 5.119, "b": 8.01, "c": 9.551, "alpha": 108.41, "beta": 103.66, "gamma": 98.34}, "sites": [["C", "2i", 0.0424, 0.1527, 0.336], ["C", "2i", 0.1655, 0.0221, 0.7005], ["C", "2i", 0.2468, 0.1416, 0.8688], ["C", "2i", 0.3215, 0.7144, 0.788], ["C", "2i", 0.3966, 0.6307, 0.9097], ["H", "2i", 0.0224, 0.8216, 0.8804], ["H", "2i", 0.0685, 0.2466, 0.4521], ["H", "2i", 0.0969, 0.3749, 0.2687], ["H", "2i", 0.0629, 0.0985, 0.6365], ["H", "2i", 0.2436, 0.1279, 0.3298], ["H", "2i", 0.2189, 0.5281, 0.8982], ["H", "2i", 0.3161, 0.6222, 0.6746], ["H", "2i", 0.3452, 0.9982, 0.6614], ["H", "2i", 0.3668, 0.7633, 0.136], ["H", "2i", 0.4727, 0.841, 0.8193], ["H", "2i", 0.4394, 0.4372, 0.113], ["O", "2i", 0.0752, 0.1483, 0.9419], ["N", "2i", 0.0421, 0.7526, 0.7733], ["N", "2i", 0.49, 0.7627, 0.0665], ["Br", "2i", 0.2895, 0.665, 0.3601]], "relaxed_in": "r²SCAN+rVV10", "starting_structure": "a measured one from the Crystallography Open Database"}, "values": {"band_gap_eV": 5.7, "gap_type": "indirect", "valence_top_at": "near k = (0.09, −0.5, 0.16)", "conduction_bottom_at": "zone-boundary point k = (0.5, 0, 0)", "least_direct_gap_eV": 5.78, "least_direct_gap_at": "near k = (0.35, 0.31, −0.08)", "band_gap_with_spin_orbit_eV": 5.61}, "ground_state": {"method": "r²SCAN+rVV10", "program": "dft", "energy_above_hull_meV_per_atom": 116, "band_gap_eV": 4.76, "magnetic_order": "none"}, "notes_on_the_results": {"notes": ["The gap with spin–orbit coupling is HSE06's, less the 0.09 eV that the coupling takes from the gap in r²SCAN on this structure."]}, "run_times": {"this_property": ["HSE06 single point with band energies (40 atoms, 16 k-points, bands at 6 k-points): 17 s on 16 vCPUs (AMD EPYC).", "r²SCAN single point, 2 runs (40 atoms): 6 s (36 k-points) and 13 s (128 k-points) on 16 vCPUs (AMD EPYC).", "r²SCAN single point with band energies, 3 runs (40 atoms, 36 k-points): from 8 s (bands at 15 k-points) to 9 s (bands at 53 k-points) on 16 vCPUs (AMD EPYC), summing to 26 s.", "r²SCAN+SOC single point with band energies (40 atoms, 36 k-points, with a search for the band edges over many further k-points): 15 s on 16 vCPUs (AMD EPYC).", "Together these used 21 vCPU-minutes.", "Of these, the runs added for a study of the band edges with spin–orbit coupling (methods run: r²SCAN, r²SCAN+SOC) used 16 vCPU-minutes.", "A calculation may also rest on runs that weren't added for it."]}}